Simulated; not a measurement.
{"subject": "Si₃Ge with Mn on 6.25% of the Ge sites (7.5×10²⁰ cm⁻³)", "series": ["Dopants on 6.25% of the Ge sites of Si₃Ge (7.5×10²⁰ cm⁻³)", "Mn on Ge in Si₃Ge"], "host": {"name": "Si₃Ge", "space_group": "P-4m2", "conventional_vectors_ang": {"a": [0.0, -3.886, 0.0], "b": [3.886, 0.0, 0.0], "c": [0.0, 0.0, 5.493]}, "about": "Its lattice was relaxed beforehand in our DFT code, with r²SCAN. It's an ordered model of an alloy whose real crystals are usually disordered.", "conduction_edge_at": "M", "valence_edge_at": "Γ"}, "cell": {"about": "One neutral dopant in a periodic cell with the undoped lattice, so the dopants form an ordered array, all of them substitutional, with no pairs, clusters or compensating defects. It doesn't show whether so much can be dissolved, or how much of it would be active in a real sample. In particular, one neutral dopant can't form a negative DX centre by taking another's electron.", "formula": "Ge15Si48Mn", "nearest_dopants_apart_ang": 11.0, "vectors_ang": [[0.0, 0.0, -10.985], [7.771, 7.771, 5.493], [7.771, -7.771, -5.493]]}, "structure": {"method": "r²SCAN in VASP 6.6.1 (our patched build), on a k-mesh of 3×3×3, through Γ, with our own optimiser. PBEsol first relaxed 7 starts with no symmetry in a cell of 64 atoms: the dopant on its site, with its neighbours moved out or in, with a bond broken in either of two ways, and shaken. r²SCAN then relaxed the lowest few there, each with the symmetry that it nearly had, and the best once more with no symmetry and a bond stretched. A form with less symmetry is taken only if it's lower by about 0.03 eV. In r²SCAN, a dopant whose valence differs from the replaced atom's began with a moment, and unless one is given lost it, or was lower without it. A hybrid's own relaxation, which wasn't run, might trap a carrier that this leaves free.", "known_error": "The search can miss a lower form for a dopant with two or more spare electrons. ", "site": "Ge site, beside 4 Si", "point_group": "-42m", "keeps_the_site's_symmetry": true, "dopant's_move_ang": 0.0, "bonds_ang": ["Si 2.410", "Si 2.410", "Si 2.410", "Si 2.410"], "moment_bohr_magnetons": 3.0, "the_replaced_atom's_bonds_ang": ["Si 2.396", "Si 2.396", "Si 2.396", "Si 2.396"], "atoms_near_the_dopant_ang": ["Mn 0.000 0.000 0.000", "Si 0.000 1.899 1.484", "Si 1.899 0.000 -1.484", "Si -1.899 0.000 -1.484", "Si 0.000 -1.899 1.484", "Ge 3.830 0.000 -0.009", "Ge -3.830 0.000 -0.009", "Ge 0.000 3.830 0.009", "Ge 0.000 -3.830 0.009", "Si 1.954 1.948 2.782", "Si -1.954 1.948 2.782", "Si -1.948 -1.954 -2.782", "Si 1.948 -1.954 -2.782", "Si 1.948 1.954 -2.782", "Si -1.948 1.954 -2.782", "Si -1.954 -1.948 2.782", "Si 1.954 -1.948 2.782"]}, "lattice_strain": {"method": "r²SCAN in VASP 6.6.1 (our patched build): the doped cell's stress, less the undoped cell's and corrected for the plane waves' cutoff and the forces left on its atoms, over the host's stiffness. This is the strain that would free the cell, to first order, averaged over the dopant's orientations. It includes the free carriers' own effect. The bands below are at the undoped lattice, and the gap's further change is the undoped host's under this strain, in r²SCAN.", "known_error": "Against measured lattices, for 17 dopants in Si, Ge, diamond, GaAs, GaSb and two oxides, the median error in the strain over the dopants' density was 0.25 Å³, or 9%, with every sign right, which passed our check. In those oxides, Nb's in SrTiO₃ was 1% too large, and Sn's in In₂O₃ 37% too small. It has no layered host.", "mean_linear_strain_percent": 0.025, "by_axis_percent": {"across c": -0.258, "along c": 0.59}, "linear_strain_over_the_dopants'_density_ang3": 0.33, "gap's_further_change_eV": -0.045}, "bands": {"method": "Each method is a self-consistent run in VASP 6.6.1 (our patched build) on the structure above, with a Gaussian smearing of 0.08 eV and no spin–orbit coupling. Our own script unfolds its orbitals by projecting them on the host's Bloch states. A doped cell's band edge is where most of the weight of the host's edge state has gone, so the dopant's own states may lie in the gap beyond it. Where the dopant splits degenerate states, an edge or valley is the mean of those that fold onto one k-point of the cell. Changes are from the same cell with no dopant, and an edge's own shift is against the mean potential at the cores of the host's atoms beyond the dopant's neighbours. A share on an atom is that of the weight within all the atoms' spheres. Carriers count as free where over half of their orbital (or 35%, if that gives a whole number of them) lies on the host's few states nearest the edge, or nearly all on its nearest dozen, and the edge itself holds some. Two filled orbitals that share one such state evenly count as one. The plane waves reach 430 eV, with the PAW files Ge_GW, Mn_pv and Si_GW. The array folds host states near the conduction edge onto each other, and the dopant's self-consistent potential mixes them. The scattering potential is the root-mean-square matrix element between those that first become nearly level, about 0.21 eV from the edge and 0.57 Å⁻¹ apart, times the cell's volume. Where a second band is nearly level at the same wavevector, the mean includes the element with it too, which may be zero by symmetry. In the Born approximation the rate of scattering between them goes as its square. It isn't a mobility, and says nothing of scattering between other states. It's left out where the dopant mixes them strongly with further levels. Levels are from the doped cell's valence edge, and their ranges are over the k-points that were run. The dopant's own are the states with over a quarter of their weight on it, within the energies that were looked at. For these levels, an edge that isn't well defined is taken as the undoped cell's, aligned by the potential at the cores, or, in a cell with no free carriers or partly filled band, as its lowest empty level, if that is higher.", "known_error": "Which of a dopant's carriers are bound, and its own levels, weren't checked against measurements, and one dopant in a cell can't be a mixture of charge states. Mo on 6.25% of In₂O₃'s In sites has no free electrons here in HSE06, though measured Mo-doped films have 2 to 5×10²⁰ cm⁻³. In our tests on F in ZnO and Al in Si, a cutoff of 620 eV with finer grids moved the meta-GGAs' change of gap, Fermi level and mass by at most 1%. For Al in 54 atoms of Si, a finer k-mesh moved HSE06's by 3%, 1% and under 1%. The array's shape matters. For 147 dopants in two shapes of cell, scaled to one concentration, r²SCAN's change of gap differed by a median of 0.012 eV (28% of it), and for one in ten by over 0.04 eV, or more than its own size. ", "HSE06, a screened hybrid": {"k_mesh": "2×2×2, shifted off Γ", "spin": "It was started with a moment, and the array's moments are all parallel. An edge's level is the two spins' mean.", "outcome": "The dopant mixes so strongly with the host's valence band that its holes are neither clearly free nor clearly bound, so they are given no number, Fermi level or mass.", "moment_bohr_magnetons": {"cell": 3.0, "in_the_dopant's_sphere": 3.83, "in_its_neighbours'": -0.4}, "undoped_gap_eV": 0.907, "conduction_edge": {"shift_eV": 0.062, "weight_kept_percent": 75, "on_the_dopant_percent": 7.4, "split_in_the_minority_spin_between": [{"shift_eV": 0.009, "weight_percent": 75}, {"shift_eV": 0.315, "weight_percent": 18}], "minority_spin_over_majority_eV": -0.105}, "valence_edge": {"note": "It isn't well defined, since the dopant spreads its weight over levels that lie well apart.", "split_in_the_majority_spin_between": [{"shift_eV": -0.402, "weight_percent": 52}, {"shift_eV": 0.82, "weight_percent": 44}]}, "gap_between_the_cell's_filled_and_empty_bands_at_the_k_points_run_eV": 0.102, "next_valleys": [{"band": "conduction", "at": "0.33 of the way from Γ to Z", "from_the_edge_when_undoped_eV": 0.179, "change_eV": -0.037}], "impurity_bands_in_the_gap": [{"spin": "majority", "range_at_its_few_k_points_eV": [0.36, 0.88], "on_the_dopant_percent": 22, "on_its_neighbours_percent": 28, "can_hold_electrons": 1}, {"spin": "majority", "range_at_its_few_k_points_eV": [0.49, 0.88], "on_the_dopant_percent": 21, "on_its_neighbours_percent": 27, "can_hold_electrons": 1}], "dopant's_own_levels": [{"shell": "d", "lies": "in the conduction band", "spin": "minority", "mean_eV": 2.35, "range_eV": [1.67, 3.23], "filled_percent": 0, "on_the_dopant_percent": 36}], "energies_looked_at_eV": [-0.9, 3.6], "notes": ["Its k-mesh is too coarse to give a wide band's mean level or filling, and may part one such band into several entries."]}, "r²SCAN, a meta-GGA": {"k_mesh": "6×6×6, shifted off Γ", "spin": "It was started with a moment, and the array's moments are all parallel. An edge's level is the two spins' mean.", "outcome": "It gives no free carriers.", "moment_bohr_magnetons": {"cell": 3.0, "in_the_dopant's_sphere": 3.47, "in_its_neighbours'": -0.3}, "undoped_gap_eV": 0.553, "conduction_edge": {"shift_eV": 0.051, "weight_kept_percent": 66, "on_the_dopant_percent": 14.0, "split_in_the_minority_spin_between": [{"shift_eV": -0.023, "weight_percent": 66}, {"shift_eV": 0.305, "weight_percent": 25}], "minority_spin_over_majority_eV": -0.148}, "valence_edge": {"note": "It isn't well defined, since the dopant spreads its weight over levels that lie well apart.", "split_in_the_majority_spin_between": [{"shift_eV": -0.422, "weight_percent": 48}, {"shift_eV": 0.632, "weight_percent": 49}]}, "gap_between_the_cell's_filled_and_empty_bands_at_the_k_points_run_eV": -0.067, "next_valleys": [{"band": "conduction", "at": "0.33 of the way from Γ to Z", "from_the_edge_when_undoped_eV": 0.189, "change_eV": -0.04}], "conduction_band_at_the_level_that_one_electron_for_each_dopant_would_reach": {"slope_over_the_undoped_band's": 0.92, "at_each_pair_of_k_points": [0.91, 0.92], "with_only_the_seven_nearest_put_down_to_the_array": 0.92, "with_the_array's_own_slowing": 0.85, "weight_kept_percent": 81, "on_the_dopant_percent": 18.0, "mostly_in_its_shell": "d", "on_the_replaced_atom_when_undoped_percent": 1.7}, "scattering_potential_for_electrons_eV_ang3": 44.0, "impurity_bands_in_the_gap": [{"spin": "majority", "mean_eV": 0.4, "range_eV": [0.18, 0.7], "filled_percent": 2, "on_the_dopant_percent": 27, "on_its_neighbours_percent": 23, "can_hold_electrons": 2}], "dopant's_own_levels": [{"shell": "d", "lies": "in the gap", "spin": "majority", "mean_eV": 0.38, "range_eV": [0.18, 0.7], "filled_percent": 3, "on_the_dopant_percent": 28}, {"shell": "d", "lies": "in the conduction band", "spin": "minority", "mean_eV": 1.41, "range_eV": [0.61, 2.44], "filled_percent": 0, "on_the_dopant_percent": 47}], "energies_looked_at_eV": [-1.2, 3.1], "notes": ["The cell's own gap is negative, as its filled and empty bands overlap."]}, "TASK, a meta-GGA made for band gaps": {"k_mesh": "6×6×6, shifted off Γ", "spin": "It was started with a moment, and the array's moments are all parallel. An edge's level is the two spins' mean.", "outcome": "The dopant mixes so strongly with the host's valence band that its holes are neither clearly free nor clearly bound, so they are given no number, Fermi level or mass.", "moment_bohr_magnetons": {"cell": 3.0, "in_the_dopant's_sphere": 3.74, "in_its_neighbours'": -0.42}, "undoped_gap_eV": 0.756, "conduction_edge": {"shift_eV": 0.071, "weight_kept_percent": 73, "on_the_dopant_percent": 9.9, "split_in_the_minority_spin_between": [{"shift_eV": 0.013, "weight_percent": 73}, {"shift_eV": 0.372, "weight_percent": 18}], "minority_spin_over_majority_eV": -0.116}, "valence_edge": {"note": "It isn't well defined, since the dopant spreads its weight over levels that lie well apart.", "split_in_the_majority_spin_between": [{"shift_eV": -0.517, "weight_percent": 41}, {"shift_eV": 0.609, "weight_percent": 56}]}, "gap_between_the_cell's_filled_and_empty_bands_at_the_k_points_run_eV": -0.141, "next_valleys": [{"band": "conduction", "at": "0.33 of the way from Γ to Z", "from_the_edge_when_undoped_eV": 0.254, "change_eV": -0.059}], "impurity_bands_in_the_gap": [{"spin": "majority", "mean_eV": 0.34, "range_eV": [0.12, 0.65], "filled_percent": 3, "on_the_dopant_percent": 24, "on_its_neighbours_percent": 25, "can_hold_electrons": 2}], "dopant's_own_levels": [{"shell": "d", "lies": "in the conduction band", "spin": "minority", "mean_eV": 1.93, "range_eV": [1.2, 3.25], "filled_percent": 0, "on_the_dopant_percent": 42}], "energies_looked_at_eV": [-1.0, 3.4], "notes": ["The cell's own gap is negative, as its filled and empty bands overlap."]}, "LAK, a meta-GGA made for gaps and bonding": {"k_mesh": "6×6×6, shifted off Γ", "spin": "It was started with a moment, and the array's moments are all parallel. An edge's level is the two spins' mean.", "outcome": "It gives no free carriers.", "moment_bohr_magnetons": {"cell": 3.0, "in_the_dopant's_sphere": 3.53, "in_its_neighbours'": -0.36}, "undoped_gap_eV": 0.929, "conduction_edge": {"shift_eV": 0.037, "weight_kept_percent": 64, "on_the_dopant_percent": 15.0, "split_in_the_minority_spin_between": [{"shift_eV": -0.047, "weight_percent": 64}, {"shift_eV": 0.281, "weight_percent": 27}], "minority_spin_over_majority_eV": -0.168}, "valence_edge": {"note": "It isn't well defined, since the dopant spreads its weight over levels that lie well apart.", "split_in_the_majority_spin_between": [{"shift_eV": -0.379, "weight_percent": 54}, {"shift_eV": 0.733, "weight_percent": 43}]}, "gap_between_the_cell's_filled_and_empty_bands_at_the_k_points_run_eV": 0.071, "next_valleys": [{"band": "conduction", "at": "0.33 of the way from Γ to Z", "from_the_edge_when_undoped_eV": 0.156, "change_eV": -0.038}], "conduction_band_at_the_level_that_one_electron_for_each_dopant_would_reach": {"slope_over_the_undoped_band's": 0.91, "at_each_pair_of_k_points": [0.91, 0.91], "with_only_the_seven_nearest_put_down_to_the_array": 0.91, "with_the_array's_own_slowing": 0.84, "weight_kept_percent": 81, "on_the_dopant_percent": 19.0, "mostly_in_its_shell": "d", "on_the_replaced_atom_when_undoped_percent": 1.6}, "scattering_potential_for_electrons_eV_ang3": 49.0, "impurity_bands_in_the_gap": [{"spin": "majority", "mean_eV": 0.54, "range_eV": [0.35, 0.81], "filled_percent": 0, "on_the_dopant_percent": 29, "on_its_neighbours_percent": 26, "can_hold_electrons": 2}], "dopant's_own_levels": [{"shell": "d", "lies": "in the gap", "spin": "majority", "mean_eV": 0.53, "range_eV": [0.35, 0.81], "filled_percent": 0, "on_the_dopant_percent": 29}, {"shell": "d", "lies": "in the conduction band", "spin": "minority", "mean_eV": 1.68, "range_eV": [0.93, 2.73], "filled_percent": 0, "on_the_dopant_percent": 50}], "energies_looked_at_eV": [-0.9, 3.4]}, "agreement": "The methods that give one agree on the number of free carriers."}, "run_times": ["PBEsol relaxation of a doped cell in VASP, 7 runs (64 atoms): 398 to 1,601 s each on 8 vCPUs (AMD EPYC, Intel Xeon).", "r²SCAN relaxation of a doped cell in VASP, 4 runs (64 atoms): 811 to 2,207 s each on 32 vCPUs (AMD EPYC, Intel Xeon).", "r²SCAN stress of the doped cell in VASP (64 atoms): 3,307 s on 32 vCPUs (Intel Xeon).", "r²SCAN stress of the undoped cell in VASP (64 atoms): 1,888 s on 32 vCPUs (AMD EPYC).", "r²SCAN bands of the doped cell in VASP (64 atoms): 1,744 s on 32 vCPUs (Intel Xeon).", "r²SCAN bands of the undoped cell in VASP (64 atoms): 933 s on 32 vCPUs (AMD EPYC).", "TASK bands of the doped cell in VASP (64 atoms): 2,097 s on 32 vCPUs (Intel Xeon).", "TASK bands of the undoped cell in VASP (64 atoms): 989 s on 32 vCPUs (AMD EPYC).", "LAK bands of the doped cell in VASP (64 atoms): 2,072 s on 32 vCPUs (Intel Xeon).", "LAK bands of the undoped cell in VASP (64 atoms): 719 s on 32 vCPUs (AMD EPYC).", "HSE06 bands of the doped cell in VASP (64 atoms): 5,102 s on 32 vCPUs (Intel Xeon).", "HSE06 bands of the undoped cell in VASP (64 atoms): 1,877 s on 32 vCPUs (Intel Xeon)."]}